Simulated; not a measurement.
{"formula": "Bi3TaO7", "space_group": "C222_1", "property": "surface energy and band edges", "of": {"face": "(1 1 0)", "termination": "half a plane of O, with Bi at 0.77 Å, Bi at 1.18 Å, half a plane of O at 1.74 Å and O at 2.04 Å beneath it as cut"}, "method": {"name": "r²SCAN on a slab, with HSE06 for the band edges that are marked so", "program": "dft", "known_error": "In our tests on ten faces, ionisation energies were on average 0.4 eV off in HSE06 and 0.8 in r²SCAN, and up to 1.1 and 1.7 too low (MgO), and seven faces' affinities 0.3 and 0.4 eV off on average, and up to 0.9 and 1.2; the surface energy is untested."}, "notes": ["The band edges are the crystal's own, and leave out the face's states in the gap.", "The cut isn't flat, but goes round some atoms.", "The slab is bare and stoichiometric. A learned potential (PET-OMat) chose its cut and starting positions, from which r²SCAN relaxed it, with its middle held. A reconstruction may have been missed.", "The remaining notes are on the crystal's structure and ground state.", "With spin–orbit coupling a gap in r²SCAN is usually too narrow, so it needn't be nearer the real one than the gap without."], "caution": "Some of these results are doubtful; see the notes after them.", "values": {"surface_energy_J_per_m2": 0.49, "ionisation_energy_eV": 5.16, "electron_affinity_eV": 2.41, "ionisation_energy_hse06_eV": 5.57, "electron_affinity_hse06_eV": 2.17, "gap_at_face_eV": 2.62, "empty_surface_states_below_conduction_bottom_eV": 0.13, "tensile_surface_stress_averaged_over_directions_N_per_m": 0.1, "outer_atoms_move_out_from_slab_middle_A": {"O": -0.3}}, "structure": {"cell": {"a": 7.876, "b": 10.931, "c": 7.608}, "sites": [["Bi", "4a", 0.0475, 0, 0], ["Bi", "8c", 0.2388, 0.2553, 0.7573], ["Ta", "4a", 0.5052, 0, 0], ["O", "4b", 0, 0.1354, 0.25], ["O", "4b", 0, 0.5527, 0.25], ["O", "4b", 0, 0.863, 0.25], ["O", "8c", 0.161, 0.3701, 0.0518], ["O", "8c", 0.2027, 0.3855, 0.4612]], "relaxed_in": "r²SCAN", "starting_structure": "a calculated one from the Alexandria database", "slab": {"atoms": 66, "thickness_A": 19.2, "surface_cell": {"a": 6.74, "b": 7.61, "gamma": 90.0}}}, "ground_state": {"method": "r²SCAN", "program": "dft", "energy_above_hull_meV_per_atom": 20, "magnetic_order": "none"}, "notes_on_the_results": {"notes": ["The surface stress isn't converged with thickness: a thinner slab gives 0.8 N/m.", "The cut breaks 19.5 Bi–O (2.28 to 2.68 Å) bonds per nm², besides 3.9 Bi–O (2.82 Å) contacts, for the two new faces together.", "The values leave out spin–orbit coupling, which takes the crystal's gap from 2.76 to 2.35 eV, and can move both band edges.", "The remaining notes are on the crystal's structure and ground state.", "The crystal lies 20 meV per atom above another structure of this formula, one built by analogy with a form of Gd₃TaO₇, in space group P-1.", "Without spin–orbit coupling, a wide gap in r²SCAN of an oxide of Bi is typically within about 10% of the measured edge of absorption."]}, "run_times": {"this_property": ["The learned potential PET-OMat, first guess at the structure, which DFT may not use (22 atoms): 12 s on 4 vCPUs (AMD EPYC).", "The learned potential PET-OMat, screening and relaxations of candidate slabs, 4 runs: from 3.7 min (at most 128 atoms, 1 face) to 14 min (at most 128 atoms, 13 faces) on 16 vCPUs (AMD EPYC), summing to 28 min.", "r²SCAN relaxation in a fixed cell, 2 runs (44 atoms, 9 k-points, cell with vacuum): 1.7 min (7 steps) and 3.2 min (8 steps) on 4 vCPUs (Intel Xeon).", "r²SCAN relaxation in a fixed cell (66 atoms, 9 k-points, cell with vacuum, 8 steps): 5 s on one H100 GPU.", "r²SCAN relaxation in a fixed cell, 3 runs (9 k-points, cell with vacuum): from 39 s (44 atoms, 7 steps) to 84 s (66 atoms, 9 steps) on 16 vCPUs, summing to 3.4 min.", "r²SCAN single point, 12 runs: from 12 s (22 atoms, 36 k-points) to 92 s (66 atoms, 9 k-points, cell with vacuum) on 4 vCPUs, summing to 9.7 min.", "r²SCAN single point (66 atoms, 9 k-points, cell with vacuum): 20 s on 16 vCPUs (Intel Xeon).", "r²SCAN single point with band energies (66 atoms, 9 k-points, bands at 16 k-points, cell with vacuum): 4 s on one H100 GPU.", "r²SCAN single point with band energies, 2 runs (22 atoms, bands at 1 k-point): 15 s (45 k-points) and 19 s (3×3×3 k-mesh) on 4 vCPUs (Intel Xeon).", "r²SCAN single point with band energies, 2 runs (66 atoms, 9 k-points, cell with vacuum): 41 s (bands at 20 k-points) and 85 s (bands at 16 k-points) on 16 vCPUs.", "HSE06 single point with band energies (22 atoms, 45 k-points, bands at 5 k-points): 79 s on 16 vCPUs (AMD EPYC).", "HSE06 single point, 3 runs (44 atoms, 4 k-points, cell with vacuum): 35 to 77 s each on 16 vCPUs, summing to 2.8 min.", "Together these used 11 vCPU-hours and 10 s of an H100.", "These runs were for 3 cuts of its faces together."]}}